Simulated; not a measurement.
{"formula": "Ca6Pd2Si", "space_group": "P-62m", "property": "electric field gradients and quadrupole couplings", "method": {"name": "r²SCAN", "program": "our DFT code", "known_error": "In our tests on 74 crystals, 83 quadrupole couplings of various elements lay typically 10% from the measured ones, and within 25% four times in five, though small ones can be far off."}, "notes": ["The gradients are for atoms at rest. Vzz is the tensor's principal value of largest size. A coupling is the size of eQVzz/h, for the isotope's tabulated quadrupole moment Q (Stone, IAEA, INDC(NDS)-0833, 2021). A site's number counts its element's sites in the structure's order.", "The gradient at Pd is what is left of large parts that cancel. In our repeats of gradients over 0.3 × 10²¹ V/m² that passed our other checks, our DFT code's and VASP's sizes differed by over a quarter at 3 of 36 sites of Pd and 12 of 55 of Pt."], "caution": "Some of these results are doubtful; see the notes after them.", "structure": {"cell": {"a": 7.819, "c": 4.669}, "sites": [["Ca", "3f", 0.2592, 0, 0], ["Ca", "3g", 0.5909, 0, 0.5], ["Pd", "2c", "1/3", "2/3", 0], ["Si", "1b", 0, 0, 0.5]], "relaxed_in": "r²SCAN", "starting_structure": "a calculated one from the Open Quantum Materials Database"}, "values": {"sites": {"Ca1": {"Vzz_1e21_V_per_m2": -1.39, "asymmetry": 0.6, "Vzz_axis": "at right angles to c", "isotope": "43Ca", "quadrupole_coupling_size_MHz": 1.37, "highest_NQR_line_MHz": 0.283}, "Ca2": {"Vzz_1e21_V_per_m2": 1.38, "asymmetry": 0.32, "Vzz_axis": "at right angles to c (towards a neighbouring Si)", "isotope": "43Ca", "quadrupole_coupling_size_MHz": 1.36, "highest_NQR_line_MHz": 0.288}, "Pd": {"Vzz_1e21_V_per_m2": -3.61, "asymmetry": 0.0, "isotope": "105Pd", "quadrupole_coupling_size_MHz": 57.6, "highest_NQR_line_MHz": 17.3}, "Si": {"Vzz_1e21_V_per_m2": -2.14, "asymmetry": 0.0}}}, "ground_state": {"method": "r²SCAN", "program": "our DFT code", "energy_above_hull_meV_per_atom": 75, "magnetic_order": "none"}, "notes_on_the_results": {"notes": ["At Pd and Si, a coarser mesh of k-points may change the gradient by up to a quarter, or by 0.04 × 10²¹ V/m² where it is small."]}, "run_times": {"this_property": ["Our DFT code, r²SCAN single point with electric field gradients (9 atoms, 2,178 k-points): 11 s on 16 vCPUs (AMD EPYC).", "Our DFT code, r²SCAN single point with electric field gradients (9 atoms, 896 k-points): 21 s on 4 vCPUs (AMD EPYC).", "Together these used 4.3 vCPU-minutes."]}}